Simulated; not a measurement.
{"formula": "C6H5IN2O2", "space_group": "P-1", "property": "band gap under pressure", "method": {"name": "r²SCAN+rVV10, from cells of slightly less and more volume with the shape and atoms relaxed, at 0 K", "program": "dft", "known_error": "In our tests of r²SCAN on nine mostly stiff crystals without moments, the gap's dE/d ln V was on average 1.0 eV from the measured one and its dE/dP 7 meV per GPa, though a soft crystal's error per GPa can be many times that."}, "notes": ["Its molecules, chains or layers are only weakly bound to one another, so the modulus, and any slope per GPa, is rough.", "The slopes leave out spin–orbit coupling, which can change them."], "caution": "The crystal's structure or ground state is in some doubt; see the notes after the results.", "values": {"gap_slope_with_pressure_meV_per_GPa": -136, "gap_slope_with_log_volume_eV": 1.86, "least_direct_gap_slope_with_log_volume_eV": 1.67, "hydrostatic_bulk_modulus_GPa": 13.7}, "structure": {"cell": {"a": 6.287, "b": 7.371, "c": 8.197, "alpha": 73.13, "beta": 85.88, "gamma": 86.13}, "sites": [["C", "2i", 0.0569, 0.1697, 0.1516], ["C", "2i", 0.0642, 0.6661, 0.1897], ["C", "2i", 0.1351, 0.2434, 0.848], ["C", "2i", 0.1444, 0.736, 0.886], ["C", "2i", 0.1981, 0.1633, 0.0132], ["C", "2i", 0.2029, 0.6562, 0.053], ["H", "2i", 0.0505, 0.1359, 0.408], ["H", "2i", 0.1085, 0.606, 0.3203], ["H", "2i", 0.2644, 0.0307, 0.329], ["H", "2i", 0.3547, 0.0937, 0.0361], ["H", "2i", 0.3594, 0.5866, 0.0774], ["O", "2i", 0.2304, 0.2957, 0.5613], ["O", "2i", 0.4683, 0.1653, 0.7432], ["N", "2i", 0.1105, 0.0788, 0.315], ["N", "2i", 0.2871, 0.2336, 0.7087], ["I", "2i", 0.3638, 0.7217, 0.6847]], "relaxed_in": "r²SCAN+rVV10", "starting_structure": "a measured one from the Crystallography Open Database"}, "ground_state": {"method": "r²SCAN+rVV10", "program": "dft", "energy_above_hull_meV_per_atom": 433, "band_gap_eV": 1.55, "band_gap_with_spin_orbit_eV": 1.54, "magnetic_order": "none"}, "notes_on_the_results": {"notes": ["With 2% less and more volume (steps of 0.02 in ln V), and the shape and atoms relaxed, the pressure changes by +0.30 and −0.25 GPa, which is a bulk modulus of 13.7 GPa. Each 1% of volume changes a by 0.41%, b by 0.45% and c by 0.19%, and the angles too.", "The r²SCAN+rVV10 gap changes by −38 meV when squeezed and by +37 meV when stretched, so dE/d ln V is 1.86 eV and dE/dP is −135.7 meV per GPa.", "The least direct gap changes by −34 meV when squeezed and by +33 meV when stretched, so its dE/d ln V is 1.67 eV and its dE/dP is −122.2 meV per GPa.", "The remaining notes are on the crystal's structure and ground state.", "In our tests on crystals of molecules, so narrow a gap in r²SCAN+rVV10 was typically 25 to 40% narrower than HSE06's, which may itself be too narrow."]}, "run_times": {"this_property": ["r²SCAN+rVV10 relaxation in a fixed cell, 11 runs (32 atoms, 120 k-points): from 25 s (1 step) to 1.8 min (7 steps) on 16 vCPUs (Intel Xeon), summing to 11 min.", "r²SCAN+rVV10 single point with band energies, 3 runs (32 atoms, bands at 56 k-points): from 17 s (32 k-points) to 21 s (24 k-points) on 16 vCPUs (Intel Xeon), summing to 58 s.", "Together these used 3.3 vCPU-hours."]}}